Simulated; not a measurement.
{"formula": "Ba2YNbO6", "space_group": "Fm-3m", "property": "core-level binding energy in X-ray photoemission", "of": {"line": "Nb 3d5/2"}, "method": {"name": "HSE06 without the valence electrons' spin–orbit coupling, with a core electron taken out of one atom in a supercell of 40 atoms, and the valence electrons relaxed (ΔSCF)", "program": "dft", "known_error": "In our tests without moments, this calculation in HSE06 put 15 measured lines of elements past Ti too low by 0.4 to 2.8 eV, so only differences between one element's crystals should be set against measurements."}, "notes": ["The hole leaves the supercell charged. The DFT code adds 0.55 eV for its periodic images, with the electrons' permittivity of 4.4 that it gives in r²SCAN.", "Counted from the valence band's top, an energy tells as much of that top as of the atom's charge, and a spectrum that is counted from the Fermi level would lie higher.", "The energies are the calculation's own, with no measured line to set their scale. In the supercell, the DFT code's search for a lower state of the electrons was off. Satellites, vibrations and surfaces are left out.", "The remaining notes are on the crystal's structure and ground state.", "In a wide-gap oxide of Ti, V, Nb, Ta, Mo or W, the gap in r²SCAN is typically 0 to 15% below the measured edge of absorption, by our tests."], "structure": {"cell": {"a": 8.46}, "sites": [["Ba", "8c", 0.25, 0.25, 0.25], ["Y", "4a", 0, 0, 0], ["Nb", "4b", 0.5, 0.5, 0.5], ["O", "24e", 0.2641, 0, 0]], "relaxed_in": "r²SCAN", "starting_structure": "a measured one from the Crystallography Open Database"}, "values": {"binding_energy_from_the_valence_band_top_eV": 203.04, "counted_from": "the valence band's top"}, "ground_state": {"method": "r²SCAN", "program": "dft", "energy_above_hull_meV_per_atom": 0, "magnetic_order": "none"}, "notes_on_the_results": {"notes": ["The same calculation in plain r²SCAN gives 204.78 eV. Part of that difference is the core's own, and alike in all of the element's crystals."]}, "run_times": {"this_property": ["HSE06 single point (10 atoms, 32 k-points): 9 s on 16 vCPUs (AMD EPYC).", "r²SCAN DFPT permittivity and Born charges with their ground state (10 atoms, 4×4×4 k-mesh, 4×4×4 k-mesh for the field's response in a reduced basis): 1.8 min on 4 vCPUs (Intel Xeon).", "pydefect, image-charge correction: 2 s on 4 vCPUs (AMD EPYC).", "HSE06 ΔSCF core-level binding energy from a ground state and a spin-polarised core-hole run (40 atoms, 2×2×2 k-mesh): 3.4 min on 16 vCPUs (AMD EPYC).", "r²SCAN single point (10 atoms, 32 k-points): 4 s on 4 vCPUs (Intel Xeon).", "r²SCAN ΔSCF core-level binding energy from a ground state and a spin-polarised core-hole run (40 atoms, 2×2×2 k-mesh): 13 s on 16 vCPUs (AMD EPYC).", "Together these used 68 vCPU-minutes."]}}